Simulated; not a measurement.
{"step": "SiH3SiH2* → SiH3* + SiH2*", "face": "tetragonal WSi₂(112)", "about": "Part of a network of reactions for the thermal atomic layer deposition of WSi2 on itself. The slab was cut from the crystal at rev-vdW-DF2's lattice (a = 3.226, c = 7.858 Å), and is 8.4 Å thick, with its lowest 57% of atoms held and Si outermost. In rev-vdW-DF2 it had the lowest surface energy of 19 endings of 9 low-index faces that aren't polar, each in its smallest cell, at chemical potentials midway between those of the film's equilibria with its two neighbouring solids. In rev-vdW-DF2's tests of this slab with Cl, CO and an adatom, a finer k-mesh than the energies' moved an energy of adsorption by up to 0.005 eV (0.3%), a wider cell (where the site was the same) by 0.04 eV (2.4%), and more held layers by 0.09 eV (5.5%), where the percentages are of those energies' mean size. Its outer atoms shift off their symmetric places, in patterns that lie within 0.02 eV a cell of one another. The film is taken to be this form of the crystal, though it may grow in another, or be amorphous.", "method": "Plane-wave PAW DFT in our DFT code. rev-vdW-DF2 made the structures and vibrations, from starts that learned potentials proposed, and r²SCAN+rVV10, optB88-vdW and RPBE are single points on those structures. optB88-vdW is close kin to rev-vdW-DF2, so their agreement shows little, and RPBE has no dispersion, so it binds large fragments too weakly. A star marks what is adsorbed. Each fragment is alone in its cell on a clean face, where a film that grows is crowded and rough. Energies are electronic, with no zero-point energy unless they say so. The slab is W24Si60, with its lowest 48 atoms held, in a cell of 1.24 nm² by 25 Å, with a dipole correction. Its k-mesh is 2×2 shifted for structures and 3×3 for energies, which are extrapolated from a Gaussian smearing of 0.2 eV. Each energy had a search for lower electronic states. rev-vdW-DF2's also tested for a magnet, and the other methods have spin only where it found one. Wavenumbers are with the slab held still, so by the reduced mass the stretch of a bond to one of its atoms is too low, by up to about half where that atom is much the lighter. Reactants and products are each at their lowest found, and apart, from runs that aren't among those timed here. Atoms count as bonded within 1.22 times the sum of their covalent radii plus 0.1 Å, and hollows of different stacking aren't told apart.", "search": "The learned potential PET-MAD began 18 scans and 40 guesses with the bonds half made, and refined the lowest, which it also tried at 24 other places. Another learned potential climbed from 32 copies of the lowest tops. A second search began from a low pose of SiH3SiH2* that DFT had relaxed, and DFT also tried pulling that apart. DFT tried 1 of the lowest paths, and a lower one may exist. Moves between sites and conformers are taken to be faster than the step. One calculator jumped between all these structures, which is the likely cause of any warning on its trajectory's energy.", "known_errors": ["Against 15 barriers of small molecules on Ru, Rh, Ir and NiAl, derived from measurements (three are those of functionals that match molecular beams, one of them RPBE), the mean absolute error was 0.41 eV (46% of the mean size) in rev-vdW-DF2, 0.50 (55%) in r²SCAN+rVV10, 0.35 (39%) in optB88-vdW and 0.16 (18%) in RPBE. On average rev-vdW-DF2 put the 7 from the gas 0.56 eV (77%) too low, the 5 splittings on the surface 0.29 eV (31%) too low and the 3 recombinations 0.28 eV (22%) too high. In rev-vdW-DF2, 29 differences between them of over 0.2 eV (0.87 on average) were 58% off, and 86% had the right sign. So rev-vdW-DF2 missed our pass mark (0.2 eV and 25%, with differences under 50% off and 85% right in sign). RPBE met it. Trends between faces are barely tested. No measured case had a halogen, a precursor or a large ligand, or was on Mo or a silicide.", "A random 162 steps were searched again on PET-MAD alone, about three times as hard and from another seed. In rev-vdW-DF2 its top was over 0.1 eV lower (about 14% of a typical barrier) in 24, and that much higher in 11. Only 10 of the lower ones were converged saddles that lead to the products, and those were at most 0.5 eV lower.", "As a test of the program alone, VASP made r²SCAN+rVV10 single points on the same structures for 1099 steps of smaller fragments without spin. Its barriers differed from our DFT code's by a mean 0.004 eV (0.6% of their mean size), and by at most 0.03."], "outcome": "On the lowest proposed path DFT found no saddle, and its start relaxed straight to the products. The top is no stationary point: DFT relaxed it with its reacting coordinates held where PET-MAD's path was highest, and with springs on any other bond within the adsorbate that was about to part.", "reaction_energy_eV": {"rev-vdW-DF2": -0.54, "r²SCAN+rVV10": -0.67, "optB88-vdW": -0.47, "RPBE": -0.44, "range": "0.23 eV, 43% of their mean size (0.20 eV without RPBE)", "signs": "agree"}, "in_rev-vdW-DF2": {"apart": {"SiH3SiH2*": "Si to 1 Si", "SiH2*": "Si to 1 Si and 1 W", "SiH3*": "Si to 1 Si"}, "along_the_path": {"top": {"eV_against_the_top_on_the_structures_mesh": 0.0, "parting_Si1–Si4_Å": 2.49, "bonded": "Si to 2 Si and 1 W; Si to 1 Si"}, "after": {"eV_against_the_top_on_the_structures_mesh": -0.89, "parting_Si1–Si4_Å": 3.6, "bonded": "Si to 1 Si and 1 W; Si to 1 Si"}}, "at_the_top": {"bonds_to_the_slab_Å": {"Si1–W(s)": [2.58], "Si1–Si(s)": [2.61, 2.86], "Si4–Si(s)": [2.77]}, "own_bonds_Å": {"Si1–H2": 1.51, "Si1–H3": 1.51, "Si1–Si4": 2.49, "Si4–H5": 1.5, "Si4–H6": 1.49, "Si4–H7": 1.51}, "bader_charge_e": -0.06, "bader_charges_e": {"Si1": 1.28, "H2": -0.62, "H3": -0.62, "Si4": 1.81, "H5": -0.65, "H6": -0.65, "H7": -0.61}, "work_function_eV": {"clean": 4.63, "with_it": 4.74}, "d_band_centre_of_the_bonded_atoms_when_clean_eV": -0.31, "largest_move_of_a_slab_atom_Å": 0.53, "wavenumbers_cm-1": "56i 52 90 119 196 234 273 394 425 472 560 665 820 837 881 927 2034 2056 2060 2123 2144", "structure_Å": "Si1 0.00 0.00 1.42; H2 -1.21 0.55 2.14; H3 0.43 -1.26 2.12; Si4 1.62 1.38 2.72; H5 3.06 1.03 2.53; H6 1.44 2.85 2.93; H7 1.21 0.74 4.02; W(s) 0.08 0.07 -1.16; Si(s) -1.70 -1.42 0.04; Si(s) 1.51 1.98 0.02"}}, "run_times": ["a search for a fragment's poses with the learned potential PET-MAD (91 atoms): 154 s on 16 vCPUs (AMD EPYC).", "a search for a step's saddles with the learned potential PET-MAD, 2 runs (91 atoms): 1,719 to 1,844 s each on 16 vCPUs (AMD EPYC, Intel Xeon).", "rev-vdW-DF2 search for a saddle and its ends in our DFT code, with the learned potential PET-MAD choosing the steps, 4 runs (91 atoms): 653 to 1,824 s each on 16 vCPUs (AMD EPYC, Intel Xeon).", "rev-vdW-DF2 relaxation of a slab in our DFT code (84 atoms): 26 s on 16 vCPUs (AMD EPYC).", "rev-vdW-DF2 single point on a slab in our DFT code, with a search for lower electronic states, 3 runs (84 to 91 atoms): 16 to 200 s each on 16 vCPUs (AMD EPYC).", "r²SCAN+rVV10 single point on a slab in our DFT code, with a search for lower electronic states, 2 runs (84 to 91 atoms): 82 to 89 s each on 16 vCPUs (AMD EPYC).", "optB88-vdW single point on a slab in our DFT code, with a search for lower electronic states, 2 runs (84 to 91 atoms): 29 to 47 s each on 16 vCPUs (AMD EPYC).", "RPBE single point on a slab in our DFT code, with a search for lower electronic states, 2 runs (84 to 91 atoms): 19 to 39 s each on 16 vCPUs (AMD EPYC).", "searches for saddles and their ends with a learned potential, and not DFT (91 atoms): 14 s on one shared H100.", "rev-vdW-DF2 force constants of an adsorbate by finite differences in our DFT code, 2 runs (91 atoms): 179 to 284 s each on 16 vCPUs (AMD EPYC)."]}